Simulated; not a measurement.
{"what": "Decomposition of IrF6 in the gas", "formula": "IrF6", "about": "The first step by which one uncharged molecule falls into two, in the gas, which competes with atomic layer deposition. Routes of several steps, chains of radicals, reactions between molecules and those on surfaces weren't searched, and any of them can be far faster. The molecule is a precursor, a co-reactant or a possible by-product of a cycle that deposits a conductor, and may never have been made. Formulas show which atoms are joined, and no multiple bonds.", "method": {"program": "The DFT code, in Gaussian basis sets, with all electrons and scalar relativity (X2C), but for the values that are marked as in plane waves.", "search": "The learned potential OrbMol-v2 searched each species' shapes, conformers and spins. It also ranked the breaking of every bond outside a ring, and the usual eliminations, in which an atom or group moves through a ring of up to six to another that then leaves. It sought the saddles of up to six with low products. DFT followed the loss of each ligand from a metal, and what the potential found likeliest of the rest. Retro-ene steps, those that break two bonds of a ring, and most within one alkyl group weren't searched.", "structures": "The lowest few forms of each low spin, and the saddles, were relaxed in PBE0-D3(BJ), which also gave the harmonic vibrations. That used x2c-TZVPPall on C and H, and the energies' basis on other atoms.", "energies": "Single points on those structures, each with a search for lower electronic states, in x2c-TZVPPall (quadruple zeta from K on) with added diffuse functions, and with no counterpoise correction. Open shells are unrestricted, and so is a singlet where that lowers it. Each species has the spin that is lowest in ωB97M-V, which is the main method, and a saddle has the molecule's. ωB97M(2) is a double hybrid, which can fail badly for a partly filled d shell.", "CCSD(T)": "On restricted Hartree–Fock orbitals, in x2c-TZVPPall, plus MP2's change on going to x2c-QZVPPall with added diffuse functions. Hf to Hg instead have cc-pwCVTZ-PP and cc-pwCVQZ-PP, with core potentials. The valence is correlated, with any shells just under it. It isn't extrapolated to a complete basis.", "plane_waves": "Four functionals that are used on metals' surfaces are shown for comparison, and enter no rate. They are PAW single points on the same structures and spins, with 10 Å or more between periodic images, and cutoffs centred on 510 or 570 eV. RPBE has no dispersion, and optB88-vdW is close kin to rev-vdW-DF2, so their agreement shows little.", "thermal_terms": "An ideal gas of rigid rotors with unscaled harmonic vibrations, in one conformer. The entropy of modes under about 100 cm⁻¹ is damped by Grimme's formula. All the methods share these terms, and the spin–orbit shift.", "charges_and_bond_orders": "Intrinsic charges come from the DFT code's own form of intrinsic atomic orbitals, and bond orders are Wiberg–Mayer indices in similar orbitals.", "rates": "A channel with a saddle has transition-state theory's rate, with no tunnelling. One without is a rough ceiling, as no path was calculated: the equilibrium constant, times the rate at which its products would rejoin at every collision of hard spheres 5 Å across. That ceiling and kT/h cap every channel. A barrier to rejoining, a change of spin or the need to line up can make the real rate lower by powers of ten. Each is then slowed to 100 Pa of N2 by Lindemann and Hinshelwood's formula, with strong collisions and harmonic states. They're forward rates alone, and an error of 10 kJ/mol changes one 8-fold at 300 °C. The shared entropies' error can be tenfold too, and isn't in the spread."}, "check_against_measurements": "On 30 measured transition metals' bond enthalpies (nearly all to F, Cl or methyl, and none of them to Zr or Hf), ωB97M-V is off by a mean of 18 kJ/mol (4.8%), and passes the marks that were set beforehand. Those had too few cases like this molecule's fastest channel to check it. Against 5 measured rates of silanes' and aluminium alkyls' eliminations at high pressure, the rates were off by a mean factor of 18.1 in ωB97M-V, 19.8 in PBE0-D3(BJ) and 86.0 in r²SCAN-D4. As free-energy barriers, in ωB97M-V, 8 differences between them of over 0.2 eV (0.68 on average) were 29% off, and 100% had the right sign. So ωB97M-V missed our pass mark (tenfold, with differences under 50% off and 85% right in sign). No transition metal's rate was checked, nor the slowing at low pressure.", "searched": {"starts_of_the_molecule": 42, "channels_ranked_by_the_learned_potential": 2, "saddles_sought": 0, "saddles_that_it_found": 0}, "channels": [{"reaction": "IrF6 → IrF5 + F", "how": "a ligand leaves the metal", "products_less_the_molecule": {"enthalpy_at_298_K_kJ_per_mol": {"ωB97M-V": 284.8, "PBE0-D3(BJ)": 306.9, "r²SCAN-D4": 362.9, "ωB97M(2)": 296.7, "CCSD(T)": 293.1}, "agreement": "They agree on its sign, and span 78 kJ/mol, or 27% of ωB97M-V's.", "the_same_in_plane_waves": {"rev-vdW-DF2": 380.0, "r²SCAN+rVV10": 366.5, "optB88-vdW": 371.8, "RPBE": 333.3}, "spin–orbit_shift_within_those_kJ_per_mol (self-consistent two-component PBE0's)": -27.4, "PBE0-D3(BJ)_entropy_at_298_K_and_1_bar_J_per_mol_K": 175}, "ceiling_on_the_forward_rate_at_300_°C": {"log10_per_s_in_100_Pa_of_N2": {"ωB97M-V": -7.4, "PBE0-D3(BJ)": -9.2, "r²SCAN-D4": -14.2, "ωB97M(2)": -8.3, "CCSD(T)": -8.0}, "in_ωB97M-V": {"at_high_pressure": {"log10_per_s": -7.0, "Arrhenius_energy_kJ_per_mol": 281, "log10_of_the_prefactor_per_s": 18.6}, "log10_of_the_share_of_10_Pa_of_this_reactant_that_this_step_alone_would_split_at_equilibrium": -6.5}}}], "these_channels_together": {"conditions": "10 Pa of the vapour in 100 Pa of N2. In ωB97M-V at 300 °C the fastest is IrF6 → IrF5 + F, which has only a ceiling. It's for single molecules, with no oligomer counted.", "fastest_of_them_at_300_°C": "the same in every method", "log10_of_the_ceiling_on_the_forward_rate_per_s": {"100 °C": {"ωB97M-V": -20.8, "PBE0-D3(BJ)": -23.9, "r²SCAN-D4": -31.7, "ωB97M(2)": -22.5, "CCSD(T)": -22.0}, "200 °C": {"ωB97M-V": -12.5, "PBE0-D3(BJ)": -14.9, "r²SCAN-D4": -21.1, "ωB97M(2)": -13.8, "CCSD(T)": -13.4}, "300 °C": {"ωB97M-V": -7.4, "PBE0-D3(BJ)": -9.2, "r²SCAN-D4": -14.2, "ωB97M(2)": -8.3, "CCSD(T)": -8.0}, "400 °C": {"ωB97M-V": -4.0, "PBE0-D3(BJ)": -5.4, "r²SCAN-D4": -9.4, "ωB97M(2)": -4.7, "CCSD(T)": -4.5}}, "spread_across_methods_in_powers_of_ten": {"100 °C": 10.9, "200 °C": 8.5, "300 °C": 6.8, "400 °C": 5.4}, "°C_at_which_the_ceiling_on_the_forward_rate_reaches_0.01_per_s": {"ωB97M-V": 480, "PBE0-D3(BJ)": 540, "r²SCAN-D4": 680, "ωB97M(2)": 515, "CCSD(T)": 505}, "°C_at_which_IrF6 → IrF5 + F_alone_would_split_1%_of_10_Pa_of_its_reactant_at_equilibrium": {"ωB97M-V": 605, "PBE0-D3(BJ)": 675, "r²SCAN-D4": "over 800", "ωB97M(2)": 640, "CCSD(T)": 630}}, "species": [{"species": "IrF6", "spin_in_ωB97M-V": "quartet", "spins_relaxed_in_DFT": ["doublet", "quartet"], "other_low_spins'_electronic_energies_over_it_kJ_per_mol": {"broken-symmetry doublet": {"ωB97M-V": 51.6, "PBE0-D3(BJ)": 49.5, "r²SCAN-D4": 44.0, "ωB97M(2)": 48.1}}, "in_PBE0-D3(BJ)": {"ligands": [{"ligand": "F", "count": 6, "distances_Å": {"Ir–F": [1.831]}, "summed_bond_order": 0.69, "intrinsic_charge_e": -0.42}], "centre's_charge_e": {"intrinsic": 2.49, "Bader": 2.88}, "dipole_moment_D": 0.0, "highest_filled_level_eV": -11.24, "orbital_gap_eV": 4.1, "zero_point_energy_kJ_per_mol": 39.3, "entropy_at_298_K_J_per_mol_K": 355, "atoms_Å": "Ir 0.000 0.000 0.000; F -0.554 1.739 0.147; F -1.744 -0.557 0.001; F -0.047 0.140 -1.825; F 0.556 -1.739 -0.147; F 1.745 0.557 -0.001; F 0.044 -0.140 1.825"}}, {"species": "IrF5", "spin_in_ωB97M-V": "triplet", "spins_relaxed_in_DFT": ["singlet", "triplet", "quintet"], "other_low_spins'_electronic_energies_over_it_kJ_per_mol": {"quintet": {"ωB97M-V": 28.1, "PBE0-D3(BJ)": 16.7, "r²SCAN-D4": 2.6, "ωB97M(2)": 34.9}, "broken-symmetry singlet": {"ωB97M-V": 27.1, "PBE0-D3(BJ)": 26.5, "r²SCAN-D4": 23.1, "ωB97M(2)": 27.0}}, "in_PBE0-D3(BJ)": {"ligands": [{"ligand": "F", "count": 3, "distances_Å": {"Ir–F": [1.819]}, "summed_bond_order": 0.86, "intrinsic_charge_e": -0.34}, {"ligand": "F", "count": 2, "distances_Å": {"Ir–F": [1.876]}, "summed_bond_order": 0.61, "intrinsic_charge_e": -0.51}], "centre's_charge_e": {"intrinsic": 2.22, "Bader": 2.49}, "atoms_Å": "Ir 0.000 0.000 0.000; F -1.142 -0.143 1.408; F -0.560 -1.659 -0.675; F 1.455 -0.804 0.755; F 0.616 1.666 0.604; F -1.121 0.846 -1.167"}}, {"species": "F", "spin_in_ωB97M-V": "doublet"}], "relaxed_again_in_plane_waves": {"method": "From the same search, relaxed in rev-vdW-DF2 with the spin held, and with vibrations by finite differences. Its entropy is harmonic, at 1 bar, with softer modes raised to 50 cm⁻¹.", "species": [{"species": "IrF6", "in_rev-vdW-DF2": {"spin": "quartet", "entropy_at_298_K_J_per_mol_K": 361, "wavenumbers_cm⁻¹_(imaginary_as_negative)": "202 202 203 251 251 251 270 270 270 626 626 670 682 683 683"}, "other_low_spins'_electronic_energies_over_it_kJ_per_mol": {"doublet": {"rev-vdW-DF2": 35.8, "r²SCAN+rVV10": 43.3, "optB88-vdW": 35.1, "RPBE": 37.1}}}]}, "run_times": ["search over shapes, conformers and spins, with the learned potential OrbMol-v2, 2 runs (6 to 7 atoms): 28 to 59 s each on 4 vCPUs (AMD EPYC, Intel Xeon).", "rev-vdW-DF2 relaxations and vibrations in plane waves, in the DFT code (7 atoms): 2,551 s on 8 vCPUs (AMD EPYC).", "single points in four functionals in plane waves, in the DFT code, 5 runs (1 to 7 atoms): 52 to 125 s each on 8 vCPUs (AMD EPYC).", "PBE0-D3(BJ) relaxations and vibrations, in the DFT code, 3 runs (1 to 7 atoms): 5 to 7,287 s each on 4 vCPUs (AMD EPYC).", "single points in four functionals, with PBE0's charges and bond orders, in the DFT code, 6 runs (1 to 7 atoms): 7 to 278 s each on 4 vCPUs (AMD EPYC).", "survey of the ways to fall apart, with the learned potential OrbMol-v2 (7 atoms): 34 s on 4 vCPUs (AMD EPYC).", "PBE0 single points without and with spin–orbit coupling, in the DFT code, 3 runs (2 to 7 atoms): 4 to 41 s each on 4 vCPUs (AMD EPYC).", "CCSD(T) in a triple-zeta basis, and MP2 in a quadruple-zeta one, in the DFT code, 2 runs (6 to 7 atoms): 506 to 598 s each on 16 vCPUs (AMD EPYC).", "CCSD(T) in a triple-zeta basis, and MP2 in a quadruple-zeta one, in the DFT code (1 atoms): 4 s on 4 vCPUs (AMD EPYC)."]}